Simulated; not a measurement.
{"material": "amorphous SiO₂/largely crystalline HfO₂ with an oxide layer of 50% Sc and 50% V", "family": "dipole layers between amorphous silica and largely crystalline hafnia", "design": {"dopant": "Sc", "codopant": "V", "share": 50}, "added_cations_1e14_per_cm2": {"Sc": 3.63, "V": 3.63}, "method": "Learned potentials made this structure. NEP89 quenched the two films, and PET-MAD relaxed them, and then, with every mass set to 25 u, melted the middle of the stack at 5000 K, held it at 3200 K for 4.5 ps, cooled it to 1400 K in 9 ps and then to 100 K, and relaxed it. r²SCAN at 500 eV (PAW, Γ point, dipole correction) then relaxed it for up to 12 steps, towards 0.12 eV/Å. Atoms tagged 0 stayed where the potentials put them, and those tagged 2 moved as one body. The undoped stacks' and crystalline oxides' values were calculated beforehand in the DFT code, with the same PAW files. A threshold shift is the vacuum step of a blank, which is the same stack with a layer of HfO₂, less this stack's.", "check_against_measurements": "This method missed its check: for six elements, differences between mean shifts were 0.32 V off, where 0.25 was allowed and predicting no change gives 0.44. That supports a large change's direction, and not its size. The other quantities are unchecked. Measured with Sc alone, in other stacks: −0.05 V for a whole film of its oxide, with fixed charge taken out (Adachi et al., ECS Transactions 11(4), 157, 2007). No measured shift was compared for V.", "limits": "There is no silicon channel, gate metal or fixed charge, and the layer was put at the interface by hand. The potentials have no explicit long-range electrostatics. PET-MAD's energies favour large dipoles more than r²SCAN's do, so it probably exaggerates differences between layers. The slab's free faces can set its gap. The melt's height is fixed by an assumed volume for each oxide, which the added thickness mostly repeats.", "note": "This is one small glass. Its step scatters from glass to glass by 0.6 to 1.2 V, depending on the layer, so only the mean of many is a prediction. A state's shares are as the DFT code divides it among the atoms, and another division would give other shares.", "zero_of_the_shifts": "The blank only adds HfO₂ to HfO₂, which should shift nothing, yet its vacuum step lies 0.26 ± 0.05 V from that of the stack with no layer, for an unknown cause. So the zero of these shifts is unsure by about that much, and those from the blank were mostly more negative than the measured ones. This layer's mean shift is negative from the blank and positive from the stack with no layer, so the calculation doesn't show which way it moves a threshold.", "threshold_shift_of_all_cells_V": {"mean": -0.174, "standard_error": 0.071, "cells": 126, "mean_from_the_stack_with_no_layer": 0.092}, "r2SCAN": {"vacuum_step_hafnia_less_silica_eV": -0.904, "slab_gap_eV": 2.091, "highest_filled_state_shares": {"O": 0.94, "Si": 0.0, "Hf": 0.04, "V": 0.01, "Sc": 0.01}, "lowest_empty_state_shares": {"O": 0.21, "Si": 0.0, "Hf": 0.03, "V": 0.76, "Sc": 0.0}, "threshold_shift_V": -0.684, "largest_force_left_eV_per_angstrom": 0.058, "dopants": {"Sc": {"effective_coordination_number": 4.28, "oxygen_bond_angstrom": 2.043, "share_of_its_oxygens_on_Si": 0.24, "share_of_its_oxygens_on_Hf": 0.47}, "V": {"effective_coordination_number": 4.3, "oxygen_bond_angstrom": 1.758, "share_of_its_oxygens_on_Si": 0.17, "share_of_its_oxygens_on_Hf": 0.56}}, "Si_O_Si_bridges": 44, "oxygens_on_one_Si": 8, "O_O_bonds": 0}, "structure_from_the_learned_potentials": {"cell_angstrom": [10.5, 10.5, 29.0], "elements": "O Si O O Si O O O O O O O Si Si O O Si Si O O Si O O O O O O Si Si O Si Si O Si Si Si O Si O O O Si Si O O O O O Si Si O O Si Si O O O O O O Si O O O O Si O O O O Si O O O O Hf O O Hf O O O O O O O Hf O O O O O O Hf O O O O Hf O O O Hf Hf O O Hf Hf O O O O O O O O Hf O Hf O Hf Hf O Hf O Hf O Hf O Hf Hf O Hf O O Hf O Hf Hf O O Hf O Hf V O O O V O Sc O O O O V Sc O O O V O Sc O O O Sc O", "tags": "111010100010011100000100100111111011000101011111000100100001010010110010122222112211112221212122112212111122211111121222122221212111212122211211111111111111111111111111", "positions_angstrom": [[1.875, 3.617, 9.804], [1.658, 7.846, 11.568], [10.48, 1.828, 10.477], [10.174, 3.996, 5.039], [4.266, 0.802, 10.223], [6.128, 1.006, 5.517], [5.786, 1.36, 10.114], [4.032, 7.667, 8.14], [0.287, 7.834, 7.355], [8.171, 8.088, 7.705], [3.537, 0.745, 11.646], [9.475, 1.37, 5.43], [5.433, 10.312, 6.412], [3.344, 3.474, 9.18], [9.895, 8.651, 9.669], [8.923, 10.498, 11.385], [9.619, 8.668, 8.105], [2.504, 10.096, 6.673], [2.319, 4.42, 5.418], [2.261, 8.677, 5.871], [0.765, 8.012, 5.811], [7.152, 6.955, 9.869], [1.303, 0.606, 6.3], [10.314, 9.224, 5.2], [6.766, 5.173, 14.26], [5.412, 8.695, 6.094], [7.575, 3.194, 5.341], [10.221, 5.51, 12.252], [5.721, 6.145, 13.51], [4.298, 4.2, 10.302], [7.743, 6.838, 11.374], [8.886, 1.466, 10.714], [9.982, 4.239, 9.672], [4.936, 7.294, 6.836], [4.332, 4.083, 11.925], [0.491, 3.351, 10.538], [6.409, 2.52, 7.644], [6.594, 1.3, 8.705], [6.242, 6.45, 7.284], [3.568, 1.851, 9.141], [8.523, 5.543, 8.263], [9.666, 9.119, 11.194], [10.264, 0.127, 6.084], [8.118, 1.346, 9.278], [0.317, 4.002, 12.025], [6.466, 6.938, 12.336], [4.411, 5.489, 12.77], [8.714, 8.023, 11.86], [9.132, 2.937, 5.748], [0.816, 5.0, 5.672], [6.099, 10.469, 7.894], [2.471, 7.952, 10.196], [6.217, 2.586, 6.018], [9.75, 4.507, 8.137], [8.652, 5.501, 11.684], [9.269, 3.171, 7.352], [0.504, 5.069, 7.27], [4.152, 6.164, 5.96], [0.719, 6.55, 5.107], [4.422, 9.708, 9.87], [3.755, 4.588, 6.19], [2.927, 3.429, 12.443], [2.544, 9.824, 8.265], [3.454, 4.271, 7.754], [0.66, 9.103, 11.856], [7.463, 6.754, 8.276], [5.604, 3.252, 12.393], [8.284, 2.462, 11.8], [3.888, 0.28, 6.27], [4.923, 3.544, 5.692], [3.374, 8.748, 9.13], [9.679, 10.195, 7.547], [3.766, 0.723, 20.152], [2.716, 2.429, 21.941], [10.49, 2.421, 22.135], [4.12, 7.67, 22.431], [2.748, 0.672, 23.892], [7.999, 0.672, 23.892], [0.188, 5.739, 15.661], [3.765, 9.316, 18.367], [10.484, 5.917, 22.14], [7.994, 4.171, 23.906], [1.176, 4.288, 19.818], [9.085, 4.055, 20.276], [3.685, 5.89, 18.242], [1.19, 3.94, 14.709], [9.366, 4.168, 22.431], [2.744, 4.169, 23.901], [0.309, 0.666, 23.95], [9.237, 0.536, 20.35], [2.707, 5.915, 21.944], [5.196, 4.022, 16.594], [7.957, 5.915, 21.945], [7.794, 5.813, 19.76], [7.966, 2.431, 21.945], [10.49, 9.415, 22.132], [6.264, 9.254, 18.284], [3.818, 7.61, 20.318], [1.457, 2.42, 23.523], [7.996, 7.668, 23.896], [1.372, 7.587, 19.521], [5.555, 7.675, 23.961], [5.104, 7.625, 18.729], [9.947, 3.95, 18.264], [9.23, 4.492, 16.202], [9.432, 5.998, 18.51], [4.12, 4.172, 22.43], [6.708, 2.423, 23.528], [5.236, 9.42, 22.139], [0.788, 2.174, 18.363], [6.669, 0.558, 20.083], [8.995, 9.589, 18.316], [9.104, 7.748, 20.264], [3.763, 4.208, 20.329], [6.292, 6.026, 18.111], [0.305, 7.669, 23.956], [5.144, 4.232, 18.723], [5.56, 0.672, 23.953], [9.372, 7.666, 22.428], [5.552, 4.171, 23.96], [7.711, 9.319, 19.843], [4.125, 0.673, 22.427], [2.744, 7.668, 23.898], [6.704, 5.92, 23.531], [5.241, 2.424, 22.138], [7.567, 2.514, 19.822], [5.233, 5.923, 22.144], [2.382, 9.474, 19.79], [2.714, 9.419, 21.942], [2.409, 5.869, 19.871], [10.2, 7.947, 18.365], [3.309, 3.1, 18.13], [1.456, 9.416, 23.523], [1.24, 0.745, 20.229], [7.966, 9.419, 21.944], [2.292, 2.566, 19.794], [0.302, 4.167, 23.957], [9.376, 0.668, 22.426], [6.706, 9.42, 23.525], [5.809, 2.358, 18.756], [0.887, 9.807, 18.35], [1.452, 5.915, 23.527], [6.564, 7.555, 20.114], [5.167, 0.435, 18.674], [5.186, 2.084, 15.398], [7.747, 3.997, 18.197], [1.755, 1.282, 13.905], [4.752, 1.014, 14.156], [10.343, 0.704, 18.962], [5.091, 1.054, 16.68], [7.17, 4.495, 16.335], [1.142, 4.821, 17.247], [2.434, 6.35, 15.283], [3.522, 3.024, 15.136], [0.796, 6.492, 11.497], [2.231, 2.912, 13.964], [7.315, 3.378, 13.167], [9.002, 1.928, 18.386], [5.017, 7.204, 14.552], [10.152, 5.966, 13.764], [3.287, 7.566, 14.466], [6.456, 4.311, 20.302], [3.014, 4.428, 16.66], [6.832, 2.614, 15.07], [10.414, 7.488, 16.464], [2.748, 8.041, 12.798], [3.18, 10.49, 13.373], [3.151, 9.06, 15.109]]}, "structure_after_r2SCAN": {"cell_angstrom": [10.5, 10.5, 29.0], "elements": "O Si O O Si O O O O O O O Si Si O O Si Si O O Si O O O O O O Si Si O Si Si O Si Si Si O Si O O O Si Si O O O O O Si Si O O Si Si O O O O O O Si O O O O Si O O O O Si O O O O Hf O O Hf O O O O O O O Hf O O O O O O Hf O O O O Hf O O O Hf Hf O O Hf Hf O O O O O O O O Hf O Hf O Hf Hf O Hf O Hf O Hf O Hf Hf O Hf O O Hf O Hf Hf O O Hf O Hf V O O O V O Sc O O O O V Sc O O O V O Sc O O O Sc O", "tags": "111010100010011100000100100111111011000101011111000100100001010010110010122222112211112221212122112212111122211111121222122221212111212122211211111111111111111111111111", "positions_angstrom": [[1.859, 3.58, 9.792], [1.6, 7.782, 11.525], [10.45, 1.823, 10.494], [10.174, 3.996, 5.039], [4.25, 0.79, 10.214], [6.128, 1.006, 5.517], [5.771, 1.346, 10.105], [4.032, 7.667, 8.14], [0.287, 7.834, 7.355], [8.171, 8.088, 7.705], [3.506, 0.753, 11.628], [9.475, 1.37, 5.43], [5.433, 10.312, 6.412], [3.331, 3.453, 9.17], [9.879, 8.66, 9.671], [8.912, 10.495, 11.406], [9.619, 8.668, 8.105], [2.504, 10.096, 6.673], [2.319, 4.42, 5.418], [2.261, 8.677, 5.871], [0.765, 8.012, 5.811], [7.119, 6.956, 9.864], [1.303, 0.606, 6.3], [10.314, 9.224, 5.2], [6.663, 5.133, 14.27], [5.412, 8.695, 6.094], [7.575, 3.194, 5.341], [10.148, 5.485, 12.226], [5.655, 6.131, 13.504], [4.274, 4.162, 10.305], [7.693, 6.842, 11.379], [8.86, 1.466, 10.742], [9.979, 4.235, 9.669], [4.936, 7.294, 6.836], [4.29, 4.04, 11.927], [0.477, 3.338, 10.536], [6.409, 2.52, 7.644], [6.594, 1.3, 8.705], [6.242, 6.45, 7.284], [3.566, 1.832, 9.11], [8.523, 5.543, 8.263], [9.645, 9.114, 11.201], [10.264, 0.127, 6.084], [8.11, 1.344, 9.294], [0.279, 3.988, 12.022], [6.432, 6.95, 12.365], [4.387, 5.465, 12.717], [8.673, 8.024, 11.849], [9.132, 2.937, 5.748], [0.816, 5.0, 5.672], [6.099, 10.469, 7.894], [2.422, 7.929, 10.16], [6.217, 2.586, 6.018], [9.75, 4.507, 8.137], [8.587, 5.495, 11.659], [9.269, 3.171, 7.352], [0.504, 5.069, 7.27], [4.152, 6.164, 5.96], [0.719, 6.55, 5.107], [4.404, 9.686, 9.887], [3.755, 4.588, 6.19], [2.867, 3.434, 12.454], [2.544, 9.824, 8.265], [3.454, 4.271, 7.754], [0.64, 9.059, 11.86], [7.463, 6.754, 8.276], [5.543, 3.195, 12.416], [8.244, 2.458, 11.825], [3.888, 0.28, 6.27], [4.923, 3.544, 5.692], [3.357, 8.737, 9.132], [9.679, 10.195, 7.547], [3.513, 0.579, 20.111], [2.469, 2.272, 21.945], [10.244, 2.264, 22.139], [3.873, 7.513, 22.435], [2.502, 0.515, 23.896], [7.753, 0.515, 23.896], [0.023, 5.638, 15.658], [3.584, 9.143, 18.367], [10.237, 5.76, 22.144], [7.747, 4.014, 23.91], [0.969, 4.125, 19.812], [8.878, 3.903, 20.278], [3.504, 5.714, 18.239], [1.035, 3.852, 14.74], [9.12, 4.01, 22.435], [2.497, 4.012, 23.905], [0.063, 0.509, 23.954], [8.961, 0.452, 20.354], [2.461, 5.758, 21.948], [5.06, 3.821, 16.602], [7.711, 5.758, 21.949], [7.601, 5.664, 19.771], [7.72, 2.274, 21.949], [10.244, 9.258, 22.136], [6.083, 9.089, 18.277], [3.595, 7.454, 20.308], [1.211, 2.263, 23.527], [7.75, 7.511, 23.9], [1.161, 7.409, 19.525], [5.309, 7.518, 23.965], [4.912, 7.465, 18.729], [9.766, 3.805, 18.273], [9.051, 4.412, 16.189], [9.235, 5.848, 18.521], [3.873, 4.014, 22.434], [6.462, 2.266, 23.532], [4.99, 9.263, 22.143], [0.608, 1.996, 18.361], [6.422, 0.381, 20.091], [8.845, 9.491, 18.366], [8.877, 7.595, 20.256], [3.55, 4.045, 20.33], [6.123, 5.868, 18.072], [0.059, 7.512, 23.96], [4.958, 4.057, 18.747], [5.313, 0.514, 23.957], [9.125, 7.509, 22.432], [5.306, 4.014, 23.964], [7.492, 9.172, 19.848], [3.879, 0.516, 22.431], [2.498, 7.511, 23.902], [6.457, 5.763, 23.535], [4.994, 2.267, 22.142], [7.389, 2.336, 19.827], [4.987, 5.766, 22.148], [2.19, 9.296, 19.782], [2.468, 9.262, 21.946], [2.209, 5.696, 19.872], [10.012, 7.804, 18.383], [3.116, 2.936, 18.127], [1.21, 9.259, 23.527], [0.972, 0.565, 20.256], [7.72, 9.262, 21.948], [2.084, 2.388, 19.788], [0.056, 4.01, 23.961], [9.13, 0.51, 22.43], [6.46, 9.263, 23.529], [5.614, 2.202, 18.802], [0.729, 9.636, 18.357], [1.206, 5.758, 23.531], [6.34, 7.393, 20.121], [4.969, 0.28, 18.658], [5.087, 2.074, 15.471], [7.567, 3.835, 18.194], [1.659, 1.265, 13.838], [4.608, 1.038, 14.186], [10.134, 0.533, 18.977], [5.014, 0.961, 16.697], [7.014, 4.489, 16.406], [0.956, 4.706, 17.26], [2.292, 6.301, 15.284], [3.389, 2.998, 15.124], [0.691, 6.461, 11.425], [2.112, 2.89, 13.942], [7.238, 3.316, 13.229], [8.816, 1.79, 18.386], [4.904, 7.154, 14.551], [10.084, 5.93, 13.744], [3.164, 7.486, 14.445], [6.264, 4.17, 20.295], [2.812, 4.29, 16.688], [6.73, 2.552, 15.101], [10.221, 7.368, 16.486], [2.689, 7.83, 12.753], [3.131, 10.511, 13.37], [2.991, 9.012, 15.02]]}, "run_times": ["melt and quench of 2 cells with the learned potential PET-MAD, 64 runs (168 atoms): 1,994 to 5,073 s each on 4 vCPUs (AMD EPYC, Intel Xeon).", "r²SCAN relaxation, 128 runs (168 atoms): 128 to 999 s each on 16 vCPUs (AMD EPYC, Intel Xeon).", "HSE06 single point, 4 runs (168 atoms): 721 to 1,553 s each on 16 vCPUs (AMD EPYC, Intel Xeon)."]}